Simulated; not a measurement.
{"series": "A free film of HfO2 with faces that come from the fluorite cube's {100}, 4 layers of cations thick, at its crystal's own lattice, with 2 × (O replaced by 2 F) on each face of the cell", "what_changes": "the phase and its face", "about": "These values are gathered from the members' own records, and the series may have further members that aren't given here. A pair of members is compared in the methods that have both. The methods disagree on it if two put it in opposite orders, each by more than any stated margin, and it's otherwise too close to tell if one is within that margin. Signs are counted likewise. A percentage is null where the mean size is within the margin. Agreement between methods doesn't show that they're right.", "quantities": [{"quantity": "the mean surface energy of its two faces, against free HF and H2O at 0 K, in J/m²", "methods_and_checks": ["Single points, in VASP unless another code is named, on r²SCAN+rVV10 structures that the learned potential PET-MAD searched, at 0 K with static nuclei. One-shot HSE06 is HSE06's energy and levels on r²SCAN+rVV10's orbitals, without self-consistency. It hasn't been checked against measurements. A search with twice the effort, from another seed, found a lower form, by over 0.02 J/m², in 3 of 34 films with an ending or moved ions that keep their phase. The largest gain was 0.09 J/m², or 8% of their mean surface energy. The records give the forms so found, but a film with no such start may have missed as much."], "members": [{"member": "monoclinic (P2₁/c), (001)", "r²SCAN+rVV10": -0.942, "r²SCAN": -1.093, "PBEsol": -0.896, "LDA": -1.015, "one-shot HSE06": -0.963, "HSE06": -0.967}, {"member": "polar orthorhombic (Pca2₁), (001)", "note": "It has left its phase, as it was cut."}, {"member": "polar orthorhombic (Pca2₁), (010)", "note": "It lies on another cut of the crystal than the one that breaks the fewest bonds, on which it ended higher or left its phase. Like films may lie on either cut, and a difference between them can be mainly due to that. The bare film that its change counts from lies on another cut of the crystal, so that change includes rearranging the film from one cut to the other. The bare film that its change counts from is only metastable, 0.41 J/m² over one that has left the phase, in r²SCAN+rVV10.", "r²SCAN+rVV10": -1.324, "r²SCAN": -1.474, "PBEsol": -1.219, "LDA": -1.379, "one-shot HSE06": -1.315, "HSE06": -1.318}, {"member": "polar orthorhombic (Pca2₁), (100)", "r²SCAN+rVV10": -1.08, "r²SCAN": -1.232, "PBEsol": -1.014, "LDA": -1.146, "one-shot HSE06": -1.074, "HSE06": -1.078}, {"member": "tetragonal (P4₂/nmc), (001)", "note": "It has left its phase, as it was cut, and its middle fits the polar orthorhombic (Pca2₁) crystal. The bare film that its change counts from is only metastable, 0.08 J/m² over one that has left the phase, in r²SCAN+rVV10."}, {"member": "tetragonal (P4₂/nmc), (110)", "note": "It has left its phase, as it was cut, and its middle fits the monoclinic (P2₁/c) crystal."}], "agreement": {"margin": 0.02, "all methods": {"on_each_member's_sign": {"agree": 3, "disagree": 0}, "on_each_pair's_order": {"agree": 3, "disagree": 0}}, "r²SCAN against r²SCAN+rVV10": {"on_each_member's_sign": {"agree": 3, "disagree": 0}, "on_each_pair's_order": {"agree": 3, "disagree": 0}, "mean_difference": -0.151, "mean_absolute_difference_as_percent_of_the_mean_size": 13.5, "mean_absolute_difference_in_changes_between_members_as_percent_of_their_mean_size": 0.5}, "PBEsol against r²SCAN+rVV10": {"on_each_member's_sign": {"agree": 3, "disagree": 0}, "on_each_pair's_order": {"agree": 3, "disagree": 0}, "mean_difference": 0.0723, "mean_absolute_difference_as_percent_of_the_mean_size": 6.5, "mean_absolute_difference_in_changes_between_members_as_percent_of_their_mean_size": 15.4}, "LDA against r²SCAN+rVV10": {"on_each_member's_sign": {"agree": 3, "disagree": 0}, "on_each_pair's_order": {"agree": 3, "disagree": 0}, "mean_difference": -0.0647, "mean_absolute_difference_as_percent_of_the_mean_size": 5.8, "mean_absolute_difference_in_changes_between_members_as_percent_of_their_mean_size": 4.7}, "one-shot HSE06 against r²SCAN+rVV10": {"on_each_member's_sign": {"agree": 3, "disagree": 0}, "on_each_pair's_order": {"agree": 3, "disagree": 0}, "mean_difference": -0.002, "mean_absolute_difference_as_percent_of_the_mean_size": 1.1, "mean_absolute_difference_in_changes_between_members_as_percent_of_their_mean_size": 7.9}, "HSE06 against r²SCAN+rVV10": {"on_each_member's_sign": {"agree": 3, "disagree": 0}, "on_each_pair's_order": {"agree": 3, "disagree": 0}, "mean_difference": -0.00567, "mean_absolute_difference_as_percent_of_the_mean_size": 1.0, "mean_absolute_difference_in_changes_between_members_as_percent_of_their_mean_size": 8.1}}}, {"quantity": "the film's energy over the compound's usual crystal, against free HF and H2O at 0 K, in meV per cation", "methods_and_checks": ["Single points, in VASP unless another code is named, on r²SCAN+rVV10 structures that the learned potential PET-MAD searched, at 0 K with static nuclei. One-shot HSE06 is HSE06's energy and levels on r²SCAN+rVV10's orbitals, without self-consistency. It hasn't been checked against measurements. A search with twice the effort, from another seed, found a lower form, by over 0.02 J/m², in 3 of 34 films with an ending or moved ions that keep their phase. The largest gain was 0.09 J/m², or 8% of their mean surface energy. The records give the forms so found, but a film with no such start may have missed as much."], "members": [{"member": "monoclinic (P2₁/c), (001)", "r²SCAN+rVV10": -387.5, "r²SCAN": -449.6, "PBEsol": -368.8, "LDA": -417.7, "one-shot HSE06": -396.0, "HSE06": -397.6}, {"member": "polar orthorhombic (Pca2₁), (001)", "note": "It has left its phase, as it was cut.", "r²SCAN+rVV10": -544.0, "r²SCAN": -597.5, "PBEsol": -498.4, "LDA": -587.1, "one-shot HSE06": -540.8, "HSE06": -542.3}, {"member": "polar orthorhombic (Pca2₁), (010)", "note": "It lies on another cut of the crystal than the one that breaks the fewest bonds, on which it ended higher or left its phase. Like films may lie on either cut, and a difference between them can be mainly due to that. The bare film that its change counts from lies on another cut of the crystal, so that change includes rearranging the film from one cut to the other. The bare film that its change counts from is only metastable, 0.41 J/m² over one that has left the phase, in r²SCAN+rVV10.", "r²SCAN+rVV10": -498.9, "r²SCAN": -543.9, "PBEsol": -440.7, "LDA": -517.7, "one-shot HSE06": -468.3, "HSE06": -468.8}, {"member": "polar orthorhombic (Pca2₁), (100)", "r²SCAN+rVV10": -381.1, "r²SCAN": -424.2, "PBEsol": -339.7, "LDA": -403.1, "one-shot HSE06": -351.6, "HSE06": -352.4}, {"member": "tetragonal (P4₂/nmc), (001)", "note": "It has left its phase, as it was cut, and its middle fits the polar orthorhombic (Pca2₁) crystal. The bare film that its change counts from is only metastable, 0.08 J/m² over one that has left the phase, in r²SCAN+rVV10.", "r²SCAN+rVV10": -453.9, "r²SCAN": -489.9, "PBEsol": -396.4, "LDA": -502.5, "one-shot HSE06": -414.4, "HSE06": -415.4}, {"member": "tetragonal (P4₂/nmc), (110)", "note": "It has left its phase, as it was cut, and its middle fits the monoclinic (P2₁/c) crystal.", "r²SCAN+rVV10": -525.7, "r²SCAN": -577.5, "PBEsol": -481.9, "LDA": -578.2, "one-shot HSE06": -521.2, "HSE06": -523.0}], "agreement": {"margin": 3.0, "all methods": {"on_each_member's_sign": {"agree": 6, "disagree": 0}, "on_each_pair's_order": {"agree": 15, "disagree": 0}}, "r²SCAN against r²SCAN+rVV10": {"on_each_member's_sign": {"agree": 6, "disagree": 0}, "on_each_pair's_order": {"agree": 15, "disagree": 0}, "mean_difference": -48.6, "mean_absolute_difference_as_percent_of_the_mean_size": 10.4, "mean_absolute_difference_in_changes_between_members_as_percent_of_their_mean_size": 13.2}, "PBEsol against r²SCAN+rVV10": {"on_each_member's_sign": {"agree": 6, "disagree": 0}, "on_each_pair's_order": {"agree": 15, "disagree": 0}, "mean_difference": 44.2, "mean_absolute_difference_as_percent_of_the_mean_size": 9.5, "mean_absolute_difference_in_changes_between_members_as_percent_of_their_mean_size": 19.4}, "LDA against r²SCAN+rVV10": {"on_each_member's_sign": {"agree": 6, "disagree": 0}, "on_each_pair's_order": {"agree": 15, "disagree": 0}, "mean_difference": -35.9, "mean_absolute_difference_as_percent_of_the_mean_size": 7.7, "mean_absolute_difference_in_changes_between_members_as_percent_of_their_mean_size": 20.5}, "one-shot HSE06 against r²SCAN+rVV10": {"on_each_member's_sign": {"agree": 6, "disagree": 0}, "on_each_pair's_order": {"agree": 15, "disagree": 0}, "mean_difference": 16.5, "mean_absolute_difference_as_percent_of_the_mean_size": 4.1, "mean_absolute_difference_in_changes_between_members_as_percent_of_their_mean_size": 27.3}, "HSE06 against r²SCAN+rVV10": {"on_each_member's_sign": {"agree": 6, "disagree": 0}, "on_each_pair's_order": {"agree": 15, "disagree": 0}, "mean_difference": 15.3, "mean_absolute_difference_as_percent_of_the_mean_size": 4.0, "mean_absolute_difference_in_changes_between_members_as_percent_of_their_mean_size": 27.8}}}, {"quantity": "the film's gap, in eV", "methods_and_checks": ["Single points, in VASP unless another code is named, on r²SCAN+rVV10 structures that the learned potential PET-MAD searched, at 0 K with static nuclei. One-shot HSE06 is HSE06's energy and levels on r²SCAN+rVV10's orbitals, without self-consistency. The crystals' ionisation energies in HSE06, one-shot or self-consistent, against 9 from photoemission on oxides and GaN: 7% off on average (our mark is 10%), and 3 are too large in size; the changes between them are 71% off (mark 50%), and 24 of 27 go the right way. This missed our marks. A search with twice the effort, from another seed, found a lower form, by over 0.02 J/m², in 3 of 34 films with an ending or moved ions that keep their phase. The largest gain was 0.09 J/m², or 8% of their mean surface energy. The records give the forms so found, but a film with no such start may have missed as much. One-shot gaps are wider than self-consistent ones by 10% in TiO2, 32% in CeO2, and within 5% of them in our other compounds that had both."], "members": [{"member": "monoclinic (P2₁/c), (001)", "r²SCAN+rVV10": 4.83, "one-shot HSE06": 6.07, "HSE06": 5.98}, {"member": "polar orthorhombic (Pca2₁), (001)", "note": "It has left its phase, as it was cut.", "r²SCAN+rVV10": 4.93, "one-shot HSE06": 6.17, "HSE06": 6.08}, {"member": "polar orthorhombic (Pca2₁), (010)", "note": "It lies on another cut of the crystal than the one that breaks the fewest bonds, on which it ended higher or left its phase. Like films may lie on either cut, and a difference between them can be mainly due to that. The bare film that its change counts from lies on another cut of the crystal, so that change includes rearranging the film from one cut to the other. The bare film that its change counts from is only metastable, 0.41 J/m² over one that has left the phase, in r²SCAN+rVV10.", "r²SCAN+rVV10": 5.15, "one-shot HSE06": 6.45, "HSE06": 6.36}, {"member": "polar orthorhombic (Pca2₁), (100)", "r²SCAN+rVV10": 5.19, "one-shot HSE06": 6.47, "HSE06": 6.38}, {"member": "tetragonal (P4₂/nmc), (001)", "note": "It has left its phase, as it was cut, and its middle fits the polar orthorhombic (Pca2₁) crystal. The bare film that its change counts from is only metastable, 0.08 J/m² over one that has left the phase, in r²SCAN+rVV10.", "r²SCAN+rVV10": 5.0, "one-shot HSE06": 6.29, "HSE06": 6.21}, {"member": "tetragonal (P4₂/nmc), (110)", "note": "It has left its phase, as it was cut, and its middle fits the monoclinic (P2₁/c) crystal.", "r²SCAN+rVV10": 4.77, "one-shot HSE06": 6.01, "HSE06": 5.91}], "agreement": {"margin": 0.05, "all methods": {"on_each_member's_sign": {"agree": 6, "disagree": 0}, "on_each_pair's_order": {"agree": 14, "disagree": 0, "too_close_to_tell": 1}}, "one-shot HSE06 against r²SCAN+rVV10": {"on_each_member's_sign": {"agree": 6, "disagree": 0}, "on_each_pair's_order": {"agree": 14, "disagree": 0, "too_close_to_tell": 1}, "mean_difference": 1.26, "mean_absolute_difference_as_percent_of_the_mean_size": 25.4, "mean_absolute_difference_in_changes_between_members_as_percent_of_their_mean_size": 15.7}, "HSE06 against r²SCAN+rVV10": {"on_each_member's_sign": {"agree": 6, "disagree": 0}, "on_each_pair's_order": {"agree": 14, "disagree": 0, "too_close_to_tell": 1}, "mean_difference": 1.18, "mean_absolute_difference_as_percent_of_the_mean_size": 23.6, "mean_absolute_difference_in_changes_between_members_as_percent_of_their_mean_size": 18.2}}}, {"quantity": "the crystal's ionisation energy through the film's faces, as their mean, in eV", "methods_and_checks": ["Single points, in VASP unless another code is named, on r²SCAN+rVV10 structures that the learned potential PET-MAD searched, at 0 K with static nuclei. One-shot HSE06 is HSE06's energy and levels on r²SCAN+rVV10's orbitals, without self-consistency. The crystals' ionisation energies in HSE06, one-shot or self-consistent, against 9 from photoemission on oxides and GaN: 7% off on average (our mark is 10%), and 3 are too large in size; the changes between them are 71% off (mark 50%), and 24 of 27 go the right way. This missed our marks. A search with twice the effort, from another seed, found a lower form, by over 0.02 J/m², in 3 of 34 films with an ending or moved ions that keep their phase. The largest gain was 0.09 J/m², or 8% of their mean surface energy. The records give the forms so found, but a film with no such start may have missed as much. One-shot gaps are wider than self-consistent ones by 10% in TiO2, 32% in CeO2, and within 5% of them in our other compounds that had both."], "members": [{"member": "monoclinic (P2₁/c), (001)", "r²SCAN+rVV10": 9.5, "one-shot HSE06": 10.24, "HSE06": 10.36}, {"member": "polar orthorhombic (Pca2₁), (001)", "note": "It has left its phase, as it was cut."}, {"member": "polar orthorhombic (Pca2₁), (010)", "note": "It lies on another cut of the crystal than the one that breaks the fewest bonds, on which it ended higher or left its phase. Like films may lie on either cut, and a difference between them can be mainly due to that. The bare film that its change counts from lies on another cut of the crystal, so that change includes rearranging the film from one cut to the other. The bare film that its change counts from is only metastable, 0.41 J/m² over one that has left the phase, in r²SCAN+rVV10.", "r²SCAN+rVV10": 8.12, "one-shot HSE06": 8.88, "HSE06": 8.94}, {"member": "polar orthorhombic (Pca2₁), (100)", "r²SCAN+rVV10": 9.48, "one-shot HSE06": 10.24, "HSE06": 10.36}, {"member": "tetragonal (P4₂/nmc), (001)", "note": "It has left its phase, as it was cut, and its middle fits the polar orthorhombic (Pca2₁) crystal. The bare film that its change counts from is only metastable, 0.08 J/m² over one that has left the phase, in r²SCAN+rVV10."}, {"member": "tetragonal (P4₂/nmc), (110)", "note": "It has left its phase, as it was cut, and its middle fits the monoclinic (P2₁/c) crystal."}], "agreement": {"margin": 0.05, "all methods": {"on_each_member's_sign": {"agree": 3, "disagree": 0}, "on_each_pair's_order": {"agree": 2, "disagree": 0, "too_close_to_tell": 1}}, "one-shot HSE06 against r²SCAN+rVV10": {"on_each_member's_sign": {"agree": 3, "disagree": 0}, "on_each_pair's_order": {"agree": 2, "disagree": 0, "too_close_to_tell": 1}, "mean_difference": 0.753, "mean_absolute_difference_as_percent_of_the_mean_size": 8.3, "mean_absolute_difference_in_changes_between_members_as_percent_of_their_mean_size": 1.4}, "HSE06 against r²SCAN+rVV10": {"on_each_member's_sign": {"agree": 3, "disagree": 0}, "on_each_pair's_order": {"agree": 2, "disagree": 0, "too_close_to_tell": 1}, "mean_difference": 0.853, "mean_absolute_difference_as_percent_of_the_mean_size": 9.4, "mean_absolute_difference_in_changes_between_members_as_percent_of_their_mean_size": 4.3}}}, {"quantity": "the energy of the change from the bare film, against free HF and H2O at 0 K, in eV for each (O replaced by 2 F)", "methods_and_checks": ["Single points, in VASP unless another code is named, on r²SCAN+rVV10 structures that the learned potential PET-MAD searched, at 0 K with static nuclei. One-shot HSE06 is HSE06's energy and levels on r²SCAN+rVV10's orbitals, without self-consistency. It hasn't been checked against measurements. A search with twice the effort, from another seed, found a lower form, by over 0.02 J/m², in 3 of 34 films with an ending or moved ions that keep their phase. The largest gain was 0.09 J/m², or 8% of their mean surface energy. The records give the forms so found, but a film with no such start may have missed as much."], "members": [{"member": "monoclinic (P2₁/c), (001)", "r²SCAN+rVV10": -2.422, "r²SCAN": -2.332, "PBEsol": -2.116, "LDA": -2.452, "one-shot HSE06": -2.101, "HSE06": -2.101}, {"member": "polar orthorhombic (Pca2₁), (010)", "note": "It lies on another cut of the crystal than the one that breaks the fewest bonds, on which it ended higher or left its phase. Like films may lie on either cut, and a difference between them can be mainly due to that. The bare film that its change counts from lies on another cut of the crystal, so that change includes rearranging the film from one cut to the other. The bare film that its change counts from is only metastable, 0.41 J/m² over one that has left the phase, in r²SCAN+rVV10.", "r²SCAN+rVV10": -2.987, "r²SCAN": -2.907, "PBEsol": -2.563, "LDA": -2.871, "one-shot HSE06": -2.655, "HSE06": -2.653}, {"member": "polar orthorhombic (Pca2₁), (100)", "r²SCAN+rVV10": -2.382, "r²SCAN": -2.279, "PBEsol": -2.058, "LDA": -2.386, "one-shot HSE06": -2.019, "HSE06": -2.017}, {"member": "tetragonal (P4₂/nmc), (001)", "note": "It has left its phase, as it was cut, and its middle fits the polar orthorhombic (Pca2₁) crystal. The bare film that its change counts from is only metastable, 0.08 J/m² over one that has left the phase, in r²SCAN+rVV10.", "r²SCAN+rVV10": -2.554, "r²SCAN": -2.442, "PBEsol": -2.196, "LDA": -2.606, "one-shot HSE06": -2.188, "HSE06": -2.186}, {"member": "tetragonal (P4₂/nmc), (110)", "note": "It has left its phase, as it was cut, and its middle fits the monoclinic (P2₁/c) crystal.", "r²SCAN+rVV10": -3.351, "r²SCAN": -3.266, "PBEsol": -2.976, "LDA": -3.389, "one-shot HSE06": -3.058, "HSE06": -3.056}], "agreement": {"margin": 0.03, "all methods": {"on_each_member's_sign": {"agree": 5, "disagree": 0}, "on_each_pair's_order": {"agree": 10, "disagree": 0}}, "r²SCAN against r²SCAN+rVV10": {"on_each_member's_sign": {"agree": 5, "disagree": 0}, "on_each_pair's_order": {"agree": 10, "disagree": 0}, "mean_difference": 0.094, "mean_absolute_difference_as_percent_of_the_mean_size": 3.4, "mean_absolute_difference_in_changes_between_members_as_percent_of_their_mean_size": 3.3}, "PBEsol against r²SCAN+rVV10": {"on_each_member's_sign": {"agree": 5, "disagree": 0}, "on_each_pair's_order": {"agree": 10, "disagree": 0}, "mean_difference": 0.357, "mean_absolute_difference_as_percent_of_the_mean_size": 13.0, "mean_absolute_difference_in_changes_between_members_as_percent_of_their_mean_size": 11.5}, "LDA against r²SCAN+rVV10": {"on_each_member's_sign": {"agree": 5, "disagree": 0}, "on_each_pair's_order": {"agree": 10, "disagree": 0}, "mean_difference": -0.0016, "mean_absolute_difference_as_percent_of_the_mean_size": 1.8, "mean_absolute_difference_in_changes_between_members_as_percent_of_their_mean_size": 14.8}, "one-shot HSE06 against r²SCAN+rVV10": {"on_each_member's_sign": {"agree": 5, "disagree": 0}, "on_each_pair's_order": {"agree": 10, "disagree": 0}, "mean_difference": 0.335, "mean_absolute_difference_as_percent_of_the_mean_size": 12.2, "mean_absolute_difference_in_changes_between_members_as_percent_of_their_mean_size": 7.5}, "HSE06 against r²SCAN+rVV10": {"on_each_member's_sign": {"agree": 5, "disagree": 0}, "on_each_pair's_order": {"agree": 10, "disagree": 0}, "mean_difference": 0.337, "mean_absolute_difference_as_percent_of_the_mean_size": 12.3, "mean_absolute_difference_in_changes_between_members_as_percent_of_their_mean_size": 7.6}}}, {"quantity": "the mean surface stress, in N/m", "methods_and_checks": ["Single points, in VASP unless another code is named, on r²SCAN+rVV10 structures that the learned potential PET-MAD searched, at 0 K with static nuclei. One-shot HSE06 is HSE06's energy and levels on r²SCAN+rVV10's orbitals, without self-consistency. It hasn't been checked against measurements. A search with twice the effort, from another seed, found a lower form, by over 0.02 J/m², in 3 of 34 films with an ending or moved ions that keep their phase. The largest gain was 0.09 J/m², or 8% of their mean surface energy. The records give the forms so found, but a film with no such start may have missed as much."], "members": [{"member": "monoclinic (P2₁/c), (001)", "r²SCAN+rVV10": -0.53}, {"member": "polar orthorhombic (Pca2₁), (001)", "note": "It has left its phase, as it was cut."}, {"member": "polar orthorhombic (Pca2₁), (010)", "note": "It lies on another cut of the crystal than the one that breaks the fewest bonds, on which it ended higher or left its phase. Like films may lie on either cut, and a difference between them can be mainly due to that. The bare film that its change counts from lies on another cut of the crystal, so that change includes rearranging the film from one cut to the other. The bare film that its change counts from is only metastable, 0.41 J/m² over one that has left the phase, in r²SCAN+rVV10.", "r²SCAN+rVV10": 0.66}, {"member": "polar orthorhombic (Pca2₁), (100)", "r²SCAN+rVV10": -0.07}, {"member": "tetragonal (P4₂/nmc), (001)", "note": "It has left its phase, as it was cut, and its middle fits the polar orthorhombic (Pca2₁) crystal. The bare film that its change counts from is only metastable, 0.08 J/m² over one that has left the phase, in r²SCAN+rVV10."}, {"member": "tetragonal (P4₂/nmc), (110)", "note": "It has left its phase, as it was cut, and its middle fits the monoclinic (P2₁/c) crystal."}]}, {"quantity": "the polar shift in the film's middle, as a percentage of the crystal's", "methods_and_checks": ["Single points, in VASP unless another code is named, on r²SCAN+rVV10 structures that the learned potential PET-MAD searched, at 0 K with static nuclei. One-shot HSE06 is HSE06's energy and levels on r²SCAN+rVV10's orbitals, without self-consistency. It hasn't been checked against measurements. A search with twice the effort, from another seed, found a lower form, by over 0.02 J/m², in 3 of 34 films with an ending or moved ions that keep their phase. The largest gain was 0.09 J/m², or 8% of their mean surface energy. The records give the forms so found, but a film with no such start may have missed as much."], "members": [{"member": "polar orthorhombic (Pca2₁), (001)", "note": "It has left its phase, as it was cut."}, {"member": "polar orthorhombic (Pca2₁), (010)", "note": "It lies on another cut of the crystal than the one that breaks the fewest bonds, on which it ended higher or left its phase. Like films may lie on either cut, and a difference between them can be mainly due to that. The bare film that its change counts from lies on another cut of the crystal, so that change includes rearranging the film from one cut to the other. The bare film that its change counts from is only metastable, 0.41 J/m² over one that has left the phase, in r²SCAN+rVV10.", "r²SCAN+rVV10": 95.0}, {"member": "polar orthorhombic (Pca2₁), (100)", "r²SCAN+rVV10": 101.0}]}]}